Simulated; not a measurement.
{"material": "amorphous Si₈₉Al₁₁ oxynitride with 65% N", "nominal_atomic_percent": {"Al": 4.46, "N": 38.66, "O": 20.82, "Si": 36.06}, "how_its_cells_were_made": "The learned potential PET-MAD-S 1.6 cooled 6 melts of about 100 atoms (starting temperature 3600 to 4100 K) at 80 to 89 K/ps, with its pressure corrected to DFT's, to 45% of their starting temperature, and then to 300 K in a few ps. VASP, in r²SCAN+rVV10 without spin, then relaxed each glass's atoms and volume at 0 K. Springs kept the hot anions from pairing. So fast a quench leaves more disorder than a real glass has, and the composition may really crystallise or unmix.", "cell": "Number 5 of 6. One cell's values scatter about the glass's.", "atoms_in_the_cell": {"Al": 4, "N": 40, "O": 20, "Si": 37}, "structure": {"method": "A learned potential's quench, last relaxed in r²SCAN+rVV10 by our DFT code.", "cubic_cell_side_angstrom": 10.545, "positions_angstrom": {"Al": [[1.62, 1.76, 2.16], [6.29, 7.26, 3.95], [0.06, 8.76, 0.54], [4.11, 8.64, 7.53]], "N": [[4.67, 6.21, 4.21], [0.51, 3.28, 2.17], [5.69, 10.33, 0.2], [10.2, 5.74, 3.31], [2.75, 8.2, 3.65], [5.62, 3.29, 4.47], [6.48, 7.99, 0.05], [7.65, 1.62, 0.04], [2.3, 1.65, 5.86], [2.97, 7.33, 6.91], [0.12, 8.39, 2.37], [1.56, 5.44, 8.76], [9.86, 3.07, 9.52], [1.01, 0.76, 8.47], [2.8, 9.85, 7.07], [9.44, 8.02, 9.81], [6.04, 5.25, 0.32], [9.54, 5.58, 8.19], [2.87, 4.32, 6.58], [4.93, 2.57, 10.54], [5.72, 8.7, 2.86], [3.32, 2.2, 8.37], [5.95, 8.82, 7.9], [6.86, 6.13, 7.93], [2.08, 5.36, 3.49], [6.86, 5.65, 3.15], [0.43, 3.79, 5.01], [0.58, 8.7, 5.26], [4.73, 4.01, 2.35], [6.87, 1.28, 5.96], [0.53, 3.16, 7.46], [3.08, 4.16, 0.15], [8.05, 3.94, 6.21], [8.44, 6.83, 1.51], [8.1, 9.55, 1.26], [2.17, 1.44, 0.39], [1.61, 9.22, 10.33], [1.49, 0.22, 3.35], [8.7, 7.83, 6.97], [8.37, 4.0, 1.18]], "O": [[0.61, 8.08, 7.84], [7.4, 4.02, 9.0], [0.95, 6.08, 6.05], [0.91, 5.65, 0.81], [5.52, 3.34, 7.05], [8.73, 7.77, 4.18], [3.61, 9.28, 1.5], [3.22, 2.08, 3.29], [4.03, 10.43, 4.17], [4.06, 8.78, 9.44], [8.66, 3.4, 3.72], [8.97, 1.03, 7.8], [8.69, 9.97, 5.52], [5.76, 1.44, 2.24], [3.05, 6.89, 0.24], [4.58, 4.83, 8.67], [9.21, 1.44, 2.14], [10.2, 0.11, 0.2], [9.6, 1.73, 5.5], [6.4, 7.67, 5.61]], "Si": [[8.31, 3.18, 10.22], [7.42, 5.41, 1.58], [1.58, 3.21, 6.13], [9.35, 3.06, 2.31], [0.14, 4.38, 8.59], [5.48, 4.82, 3.65], [6.1, 5.22, 9.16], [6.97, 7.69, 7.09], [9.49, 7.2, 2.83], [3.15, 6.58, 3.81], [9.33, 3.28, 5.18], [8.08, 4.95, 7.58], [0.86, 4.94, 2.27], [0.71, 5.38, 4.61], [4.09, 9.18, 3.08], [8.73, 0.54, 0.9], [9.74, 7.38, 8.26], [8.41, 0.84, 6.22], [2.71, 0.85, 4.37], [5.99, 1.4, 0.57], [2.2, 5.56, 10.34], [5.72, 9.08, 9.55], [4.74, 4.15, 0.71], [1.24, 0.29, 10.08], [4.89, 2.51, 3.13], [3.05, 8.53, 0.18], [6.53, 2.85, 5.87], [6.38, 9.22, 1.39], [1.67, 8.54, 6.69], [9.36, 8.55, 5.52], [10.27, 1.88, 8.26], [1.14, 9.08, 3.6], [4.07, 3.62, 7.61], [3.24, 2.49, 10.1], [2.21, 5.84, 7.15], [8.15, 8.0, 0.32], [2.43, 0.93, 7.46]]}}, "density": {"method": "The volume that VASP's r²SCAN+rVV10 gave after the learned potential's quench.", "known_error": "It was 4% from the measured density (root mean square) in 45 oxide glasses and dense films.", "g_per_cm3": 2.87}, "thermal_conductivity": {"method": "Calculated by the harmonic theory of Allen and Feldman, in r²SCAN+rVV10 without spin, by our plane-wave PAW DFT code. That relaxed the cell's atoms again at its volume, to 0.003 eV/Å, and found its force constants by perturbation theory, at 500 eV and Γ. They were interpolated to 4×4×4 wavevectors, with the long-ranged forces of the Born charges. A mode's diffusivity sums its couplings to the others by the heat flux, and we gave that sum's delta function a Gaussian's standard deviation of 1.7 meV, which is four spacings of the lower half of the modes. The modes have Bose–Einstein statistics, and the structure is frozen at every temperature. Anharmonicity, the long free paths of sound waves, any electrons' heat and a film's interfaces are left out.", "known_error": "It usually reads low, and it failed its check on films. For about 55 bulk oxide glasses at room temperature, it gave a median 0.8 of the measured value, and 0.65 to 1.1 for eight in ten. About a quarter of those were measured as diffusivities, which we multiplied by our own heat capacities. For 19 oxide and nitride films the median was 0.8 too, but that range was 0.5 to 1.6, and it predicted the changes between one laboratory's films no better than assuming none. In–Zn and In–Ga–Zn oxides read 0.45 to 0.75, and no oxide of Hf or Zr could be checked. Other temperatures are nearly unchecked, and the cold values can be much lower still, as Si₃N₄'s was at 100 K.", "cautions": ["Some of these results are doubtful; see the notes after them."], "at_300_k_w_per_m_k": 1.27, "along_x_y_and_z_at_300_k_w_per_m_k": [1.22, 1.36, 1.24], "by_temperature_w_per_m_k": {"100 K": 0.481, "150 K": 0.766, "200 K": 0.984, "250 K": 1.15, "300 K": 1.27, "400 K": 1.44, "500 K": 1.54, "600 K": 1.61}, "notes_on_the_results": {"cautions": ["In this cell, halving or doubling the Gaussian changes the value at 100 K by 14%."]}}, "dielectric_response": {"method": "Perturbation theory in r²SCAN+rVV10 by our DFT code, on a shifted 2×2×2 mesh, with the ions' part from the harmonic modes at Γ. One soft mode can dominate that part in a cell.", "known_error": "These weren't themselves checked against measurements. In 356 oxide cells both constants were a median 2% above those of a method in VASP, whose static constant erred by about 25% against measured oxides. That one was 1.6 to 1.8 times too high for five of nine films with much La or Zr, and only 0.4 to 0.6 of the four highest measured constants, those of Nb₂O₅, SrTa₂O₆, LaLuO₃ and a bismuth borate.", "electronic_dielectric_constant": 3.46, "static_dielectric_constant": 6.84, "mean_born_charges_e": {"Al": 2.85, "N": -2.27, "O": -1.97, "Si": 3.21}}, "run_times": ["r²SCAN+rVV10 relaxation, perturbation theory with a field and Allen–Feldman sums in our DFT code (101 atoms): 358 s on 16 vCPUs (AMD EPYC)."]}